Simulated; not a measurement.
{"formula": "KHg2RhBr8", "space_group": "P-1", "property": "Bader charges", "method": {"name": "r²SCAN+rVV10, with Bader's analysis of the density", "program": "our DFT code", "known_error": "In our tests on over 100 crystals, our DFT code's and VASP's mean charges of an element differed by 0.01 e in the median, and by about 0.3 e at most, in perchlorates, where our DFT code's match a calculation with all the electrons."}, "notes": ["Sites are numbered by element in the order of the structure's list, and are given only where an element's atoms differ by 0.05 e or more.", "A Bader charge is not an oxidation state: in a salt it's usually smaller, and in an alloy it also counts how the atoms share the space.", "Our own script averages the atoms' charges, and gives any maximum of the density on a bond between two like atoms of a non-metal or metalloid to those atoms.", "The values leave out spin–orbit coupling.", "The remaining notes are on the crystal's structure and ground state.", "In our tests on compounds of Rh, Ir, Pd, Pt or Au with oxygen or a halogen, the gap in r²SCAN+rVV10 was typically 30 to 50% narrower than HSE06's, which may itself be too wide."], "caution": "The crystal's structure or ground state is in some doubt; see the notes after the results.", "structure": {"cell": {"a": 6.639, "b": 6.689, "c": 8.595, "alpha": 70.12, "beta": 82.09, "gamma": 79.86}, "sites": [["K", "1a", 0, 0, 0], ["Hg", "2i", 0.5019, 0.5686, 0.2247], ["Rh", "1g", 0, 0.5, 0.5], ["Br", "2i", 0.0708, 0.5162, 0.7736], ["Br", "2i", 0.1666, 0.8273, 0.3584], ["Br", "2i", 0.3364, 0.2762, 0.4889], ["Br", "2i", 0.4723, 0.8002, 0.9136]], "relaxed_in": "r²SCAN+rVV10", "starting_structure": "a calculated one from the Alexandria database"}, "values": {"mean_charges_e": {"K": 0.85, "Hg": 0.73, "Rh": 0.73, "Br": -0.38}, "charges_of_unlike_sites_e": {"Br1": -0.38, "Br2": -0.39, "Br3": -0.29, "Br4": -0.46}, "mean_basin_volumes_Å3": {"K": 22.3, "Hg": 22.7, "Rh": 14.4, "Br": 33.7}}, "ground_state": {"method": "r²SCAN+rVV10", "program": "our DFT code", "energy_above_hull_meV_per_atom": 33, "magnetic_order": "none"}, "notes_on_the_results": {"notes": ["The remaining notes are on the crystal's structure and ground state.", "The crystal's relaxation moved far from the starting structure."]}, "run_times": {"this_property": ["Our DFT code, r²SCAN+rVV10 single point with Bader charges (12 atoms, 144 k-points): 17 s on 16 vCPUs (Intel Xeon)."]}}